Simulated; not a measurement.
{"formula": "Ba3Ga2NbO9", "space_group": "P-3m1", "property": "electric field gradients and quadrupole couplings", "method": {"name": "r²SCAN", "program": "dft", "known_error": "In our tests on 74 crystals, none a known magnet or with a U, 83 quadrupole couplings lay typically 10% from the measured ones, but small ones can be far off, and in four salts with nearly degenerate d orbitals Fe's Mössbauer splittings were mostly 1.6 to 3 times too large."}, "notes": ["The gradients are for atoms at rest. Vzz is the tensor's principal value of largest size. A coupling is the size of eQVzz/h, for the isotope's tabulated quadrupole moment Q (Stone, IAEA, INDC(NDS)-0833, 2021). A site's number counts its element's sites in the structure's order.", "The gradients are those of the magnetic state, whose order, uneven filling of the orbitals or slight distortion can give a site a gradient or an asymmetry that the structure's symmetry forbids. Where it makes a site's atoms differ, the largest is given. An NQR line leaves out the hyperfine field of that order, which would split it.", "The remaining notes are on the crystal's structure and ground state.", "r²SCAN can give a metal moments that are too large, or that the real one lacks, and can choose the wrong order."], "caution": "Some of these results are doubtful; see the notes after them.", "values": {"sites": {"Ba1": {"Vzz_1e21_V_per_m2": 1.94, "asymmetry": 0.0, "isotope": "137Ba", "quadrupole_coupling_size_MHz": 11.1, "highest_NQR_line_MHz": 5.53}, "Ba2": {"Vzz_1e21_V_per_m2": -0.58, "asymmetry": 0.0, "isotope": "137Ba", "quadrupole_coupling_size_MHz": 3.31, "highest_NQR_line_MHz": 1.66}, "Ga": {"Vzz_1e21_V_per_m2": -0.26, "asymmetry": 0.0, "Vzz_axis": "along c", "isotope": "69Ga", "quadrupole_coupling_size_MHz": 1.08, "highest_NQR_line_MHz": 0.542}, "Nb": {"Vzz_1e21_V_per_m2": -0.03}, "O1": {"Vzz_1e21_V_per_m2": 7.73, "asymmetry": 0.02, "isotope": "17O", "quadrupole_coupling_size_MHz": 4.78, "highest_NQR_line_MHz": 1.43}, "O2": {"Vzz_1e21_V_per_m2": 4.23, "asymmetry": 0.0, "isotope": "17O", "quadrupole_coupling_size_MHz": 2.62, "highest_NQR_line_MHz": 0.785}}}, "structure": {"cell": {"a": 5.671, "c": 7.026}, "sites": [["Ba", "1a", 0, 0, 0], ["Ba", "2d", "1/3", "2/3", 0.3268], ["Ga", "2d", "1/3", "2/3", 0.8298], ["Nb", "1b", 0, 0, 0.5], ["O", "3e", 0.5, 0, 0], ["O", "6i", 0.1658, 0.8342, 0.6645]], "relaxed_in": "r²SCAN", "starting_structure": "a calculated one from the Alexandria database"}, "ground_state": {"method": "r²SCAN", "program": "dft", "energy_above_hull_meV_per_atom": 68, "magnetic_order": "ferromagnetic", "kind_of_order_is_decided_in_this_method": false}, "notes_on_the_results": {"notes": ["By Löwdin's projections, Ga's p orbital along the axis of Vzz holds 0.45 electrons, and the two across it 0.45 each on average. These counts move charge from anions to cations, so they compare only between sites with like neighbours, and to about 0.03 electron. In our tests an imbalance of under 0.2 electron followed the gradient poorly.", "At Ba1, Ba2, Nb, O1 and O2, a coarser mesh of k-points may change the gradient by up to a quarter, or by 0.04 × 10²¹ V/m² where it is small.", "At Nb the asymmetry comes out as 0.00, and 93Nb's coupling and highest NQR line as 0.209 and 0.035 MHz. Only Vzz is given as a value, and it shows only that the gradient is near zero, since in a metal so small a one may be mostly the k-mesh's noise.", "The remaining notes are on the crystal's structure and ground state.", "The magnetic order is undecided, since the lowest states are too close to rank with confidence.", "The ground state's Fermi level lies about 0.3 eV below a gap of about 3.5 eV, with 1 hole between them for every 15 atoms. The crystal's carriers and moments are those of holes in its anions' p bands. A functional without exact exchange spreads such holes too far, and so can a hybrid on the same symmetric structure. A real crystal would probably trap them, on single anions or in bonds between two, and not be a magnetic metal."]}, "run_times": {"this_property": ["r²SCAN single point with electric field gradients, 2 runs (15 atoms, spin-polarised): 25 s (972 k-points) and 33 s (525 k-points) on 16 vCPUs.", "r²SCAN single point (15 atoms, 486 k-points, spin-polarised): 36 s on 16 vCPUs (Intel Xeon).", "Together these used 25 vCPU-minutes."]}}